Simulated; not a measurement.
{"formula": "MgCuP", "space_group": "P6_3mc", "property": "refractive index and optical absorption", "method": {"name": "r²SCAN by independent particles, moved to HSE06's gap, without excitons, local fields, phonons or spin–orbit coupling", "program": "dft", "known_error": "In our tests on 54 crystals with direct gaps over 1.2 eV, it missed the refractive index measured below the gap by 3% on average, while Abbe numbers were about a quarter too high, and absorption near the edge was often only half the measured."}, "notes": ["The onsets share the error of HSE06's gap. In our tests on 80 compounds of Cu or Ag, HSE06 missed the measured gap by 0.35 eV on average, and was usually too narrow."], "caution": "Some of these results are doubtful; see the notes after them.", "structure": {"cell": {"a": 3.955, "c": 6.577}, "sites": [["Mg", "2a", 0, 0, 0], ["Cu", "2b", "1/3", "2/3", 0.2012], ["P", "2b", "1/3", "2/3", 0.8003]], "relaxed_in": "r²SCAN", "starting_structure": "a calculated one from the Open Quantum Materials Database"}, "values": {"refractive_index_at_long_wavelengths": 3.55, "electronic_permittivity": 12.6, "refractive_index_at_589_nm": 4.17, "refractive_index_at_589_nm_by_polarisation": {"across c": 4.03, "along c": 4.44}, "birefringence_at_long_wavelengths": 0.114, "birefringence_at_589_nm": 0.404, "abbe_number": null, "onset_of_direct_absorption_at_1_per_μm_eV": 1.37, "onset_above_band_gap_eV": 0.37, "onset_of_direct_absorption_at_10_per_μm_eV": 2.41, "direct_absorption_at_589_nm_per_μm": 4.8, "efficiency_of_an_ideal_solar_cell_0.5_μm_thick_by_direct_absorption_percent": 21.8}, "ground_state": {"method": "r²SCAN", "program": "dft", "energy_above_hull_meV_per_atom": 48, "magnetic_order": "none"}, "notes_on_the_results": {"notes": ["Every transition is moved up by 0.30 eV, which makes the least direct gap 1.21 eV, as in HSE06. The band gap in HSE06 is 1.00 eV, and without phonons nothing is absorbed between the two.", "The transition across r²SCAN's least direct gap, at Γ, is allowed: its Kane energy 2|p|²/m is 4.09 eV, as a mean over polarisations (6.1 across c and 0.00 along c). That is summed over the 2 transitions within about 0.03 eV of the lowest.", "Some polarisation reaches 1 per μm at 1.28 eV, and at 1.50 eV all of them do, a spread of 0.21 eV. By axis, it is first reached at 1.28 eV across c and 1.50 eV along c.", "Up to 8 eV, the mean ε₂, smoothed by 0.1 eV, has peaks of 27 at 3.6 eV and 24 at 4.3 eV.", "Light of 589 nm lies above the direct gap, so the index there is the real part of a complex one, which we haven't tested and which can change fast with the wavelength. The mean index rises by 0.5936 from 656 to 486 nm, for an Abbe number of 5.3, which doesn't count, since the crystal absorbs at or near those wavelengths.", "Sunlight (AM1.5G) offers 48.3 mA/cm² above the band gap of 1.00 eV, of which a film 500 nm thick on a mirror, with no reflection at its front, absorbs 33.8 by direct transitions. With only the radiative loss of a perfect absorber with that gap, a film's efficiency would be 21.8%.", "The remaining notes are on the crystal's structure and ground state.", "The crystal lies 48 meV per atom above another structure of this formula, one from the Materials Project in space group Pnma.", "At its size, the gap in r²SCAN is typically 20 to 40% too narrow, by our tests, and can be under half the real one."]}, "run_times": {"this_property": ["HSE06 single point with band energies (6 atoms, 196 k-points, bands at 4 k-points): 27 s on 16 vCPUs (Intel Xeon).", "r²SCAN single point with independent-particle optics (6 atoms, 486 k-points, 54 bands, k·p interpolation between the k-points): 22 s on 4 vCPUs (Intel Xeon).", "r²SCAN single point with independent-particle optics (6 atoms, 486 k-points, 1 k-point for the optics, 9 empty bands): 11 s on 4 vCPUs (Intel Xeon).", "Together these used 9.4 vCPU-minutes."]}}